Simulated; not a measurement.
{"formula": "Na5HfAs3", "space_group": "P2_1/c", "property": "electric field gradients and quadrupole couplings", "method": {"name": "r²SCAN", "program": "dft", "known_error": "In our tests on 74 crystals, 83 quadrupole couplings of various elements lay typically 10% from the measured ones, and within 25% four times in five, though small ones can be far off."}, "notes": ["The gradients are for atoms at rest. Vzz is the tensor's principal value of largest size. A coupling is the size of eQVzz/h, for the isotope's tabulated quadrupole moment Q (Stone, IAEA, INDC(NDS)-0833, 2021). A site's number counts its element's sites in the structure's order.", "Spin–orbit coupling is left out, which can move the gradients at and beside Hf. In our tests it moved some heavy elements' by next to nothing, and Bi's in Bi₂Se₃ by over half.", "The remaining notes are on the crystal's structure and ground state.", "The gap in r²SCAN is typically 20 to 30% too narrow, by our tests."], "caution": "Some of these results are doubtful; see the notes after them.", "values": {"sites": {"Na1": {"Vzz_1e21_V_per_m2": 0.37, "asymmetry": 0.13, "isotope": "23Na", "quadrupole_coupling_size_MHz": 0.919, "highest_NQR_line_MHz": 0.461}, "Na2": {"Vzz_1e21_V_per_m2": -0.97, "asymmetry": 0.96, "isotope": "23Na", "quadrupole_coupling_size_MHz": 2.45, "highest_NQR_line_MHz": 1.4}, "Na3": {"Vzz_1e21_V_per_m2": -0.3, "asymmetry": 0.7, "isotope": "23Na", "quadrupole_coupling_size_MHz": 0.752, "highest_NQR_line_MHz": 0.406}, "Na4": {"Vzz_1e21_V_per_m2": 0.59, "asymmetry": 0.18, "isotope": "23Na", "quadrupole_coupling_size_MHz": 1.49, "highest_NQR_line_MHz": 0.749}, "Na5": {"Vzz_1e21_V_per_m2": -1.04, "asymmetry": 0.3, "isotope": "23Na", "quadrupole_coupling_size_MHz": 2.62, "highest_NQR_line_MHz": 1.33}, "Hf": {"Vzz_1e21_V_per_m2": 16.6, "asymmetry": 0.12, "isotope": "177Hf", "quadrupole_coupling_size_MHz": 1351, "highest_NQR_line_MHz": 289}, "As1": {"Vzz_1e21_V_per_m2": -8.27, "asymmetry": 0.54, "Vzz_axis": "towards a neighbouring Hf", "isotope": "75As", "quadrupole_coupling_size_MHz": 62.2, "highest_NQR_line_MHz": 32.6}, "As2": {"Vzz_1e21_V_per_m2": 4.27, "asymmetry": 0.48, "Vzz_axis": "at 88° to its shortest bond (to Hf)", "isotope": "75As", "quadrupole_coupling_size_MHz": 32.1, "highest_NQR_line_MHz": 16.7}, "As3": {"Vzz_1e21_V_per_m2": -8.66, "asymmetry": 0.37, "Vzz_axis": "towards a neighbouring Hf", "isotope": "75As", "quadrupole_coupling_size_MHz": 65.2, "highest_NQR_line_MHz": 33.3}}}, "structure": {"cell": {"a": 8.419, "b": 7.521, "c": 16.101, "beta": 121.01}, "sites": [["Na", "4e", 0.0023, 0.1624, 0.0812], ["Na", "4e", 0.0844, 0.0069, 0.7626], ["Na", "4e", 0.2594, 0.512, 0.0932], ["Na", "4e", 0.3205, 0.6536, 0.7426], ["Na", "4e", 0.4042, 0.0286, 0.0846], ["Hf", "4e", 0.3386, 0.1418, 0.4136], ["As", "4e", 0.0559, 0.2412, 0.9173], ["As", "4e", 0.3423, 0.707, 0.9299], ["As", "4e", 0.3532, 0.2374, 0.2648]], "relaxed_in": "r²SCAN", "starting_structure": "a measured one from the Crystallography Open Database"}, "ground_state": {"method": "r²SCAN", "program": "dft", "energy_above_hull_meV_per_atom": 0, "magnetic_order": "none"}, "notes_on_the_results": {"notes": ["By Löwdin's projections, As1's p orbital along the axis of Vzz holds 1.50 electrons, and the two across it 1.51 each on average; As2's p orbital along the axis of Vzz holds 1.47 electrons, and the two across it 1.43 each on average; As3's p orbital along the axis of Vzz holds 1.51 electrons, and the two across it 1.50 each on average. These counts move charge from anions to cations, so they compare only between sites with like neighbours, and to about 0.03 electron. In our tests an imbalance of under 0.2 electron followed the gradient poorly.", "Where the asymmetry is near 1, Vzz's sign and axis say little."]}, "run_times": {"this_property": ["r²SCAN single point with electric field gradients (36 atoms, 48 k-points): 26 s on 16 vCPUs (AMD EPYC).", "r²SCAN single point (36 atoms, 48 k-points): 48 s on 16 vCPUs (AMD EPYC).", "Together these used 20 vCPU-minutes."]}}